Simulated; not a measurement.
{"formula": "Y3CrGa3Ge2", "space_group": "P-62m", "property": "orbital make-up of the electronic states", "method": {"name": "r²SCAN, with Löwdin's projections of the states", "program": "our DFT code", "known_error": "In our tests on 61 crystals, our DFT code and VASP agreed within 0.05 eV on a centre and 1 point on a share nine times in ten, but another choice of orbitals often changes a share by 10 to 60% of itself, and typically moves a centre by 0.1 eV, or by 0.3 for an early metal's d and 0.7 for a metal's p."}, "notes": ["Our DFT code projects the states on free atoms' orbitals, made orthogonal by Löwdin's method, and our own script averages over energy, so counts and shares are approximate.", "A shell's centre is the mean energy of the middle 80% of its filled states, over all its element's atoms, and its marks are the means around their 10% and 90% points. Its count includes its share of the bonds, so a formally empty shell has one too.", "Energies are from the Fermi level, and states are counted down to −17 eV. A shell may have gaps between its marks, so its centre is a mean and needn't be a level. Weight in a distant band can pull a mark far out, and the centre too.", "Densities of states are of both spins, and are converged to about 5%, except beside narrow peaks and in dips. Those at the Fermi level are averaged over about 0.1 eV, so beside a steep edge they take in its tail.", "The rest of the states lies in shells that aren't named, such as most elements' outer s, or in no orbital, as between the atoms. Most metals' empty p shells aren't projected on, so their neighbours' counts and shares take in part of that weight.", "The d shell of Y is wide enough to take in part of the neighbours' states, so its weight in the filled states and at the Fermi level can be too high.", "The remaining notes are on the crystal's structure and ground state.", "r²SCAN puts the magnetic metals Cr, Fe and Co too low in energy beside many of their compounds, so one that has been made can seem unstable, most of all where that element is among its competing phases.", "r²SCAN can give a metal moments that are too large, or that the real one lacks, and can choose the wrong order."], "structure": {"cell": {"a": 7.02, "c": 4.202}, "sites": [["Y", "3f", 0.413, 0, 0], ["Cr", "1a", 0, 0, 0], ["Ga", "3g", 0.7615, 0, 0.5], ["Ge", "2d", "1/3", "2/3", 0.5]], "relaxed_in": "r²SCAN", "starting_structure": "a calculated one from the Alexandria database"}, "values": {"filled_shells": {"Y 4d": {"electrons_per_atom": 2.1, "centre_eV": -2.64, "lower_mark_eV": -7.6, "upper_mark_eV": -0.6}, "Cr 3d": {"electrons_per_atom": 5.0, "centre_eV": -2.1, "lower_mark_eV": -3.7, "upper_mark_eV": -0.9}, "Ga 4s": {"electrons_per_atom": 1.1, "centre_eV": -6.68, "lower_mark_eV": -9.8, "upper_mark_eV": -2.5}, "Ga 4p": {"electrons_per_atom": 2.2, "centre_eV": -3.22, "lower_mark_eV": -8.1, "upper_mark_eV": -1.0}, "Ge 4s": {"electrons_per_atom": 1.3, "centre_eV": -8.94, "lower_mark_eV": -10.3, "upper_mark_eV": -4.7}, "Ge 4p": {"electrons_per_atom": 3.0, "centre_eV": -2.91, "lower_mark_eV": -6.3, "upper_mark_eV": -1.2}}, "states_at_the_fermi_level_per_eV_per_atom": 0.21, "mean_states_per_eV_per_atom_in_ranges_from_the_fermi_level": {"−1.5 to 0 eV": 0.42, "−0.3 to 0 eV": 0.24, "0 to 0.3 eV": 0.24, "0 to 1.5 eV": 0.54}, "shares_at_the_fermi_level_percent": {"Y 4d": 51, "Ga 4p": 17, "Cr 3d": 15, "Ge 4p": 9, "Ga 4s": 2, "Ge 4s": 1, "the rest": 5}, "states_at_the_fermi_level_per_eV_per_atom_of_its_element": {"Y 4d": 0.32, "Cr 3d": 0.3, "Ga 4s": 0.01, "Ga 4p": 0.11, "Ge 4s": 0.012, "Ge 4p": 0.085}}, "ground_state": {"method": "r²SCAN", "program": "our DFT code", "energy_above_hull_meV_per_atom": 43, "magnetic_order": "antiferromagnetic"}, "notes_on_the_results": {"notes": ["Within 1.5 eV of the Fermi level the density of states, per eV and atom and averaged over about 0.1 eV, is highest (1.03) at +1.35 eV. Within 1.5 eV of the Fermi level it is lowest (0.21) at the Fermi level."]}, "run_times": {"this_property": ["Our DFT code, r²SCAN single point with density of states (18 atoms, 180 k-points, 968-point k-mesh for the density of states, spin-polarised): 2.3 min on 16 vCPUs (Intel Xeon)."]}}